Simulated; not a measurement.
{"series": "Thermal ALD on Rh(100) from Rh(EtCp)(cod)", "what_changes": "the co-reactant", "about": "These values are gathered from the members' own records, and the series may have further members that aren't given here. A pair of members is compared in the methods that have both. The methods disagree on it if two put it in opposite orders, each by more than any stated margin, and it's otherwise too close to tell if one is within that margin. Signs are counted likewise. A percentage is null where the mean size is within the margin. Agreement between methods doesn't show that they're right.", "quantities": [{"quantity": "the lowest temperature at which the film grows, limited or not, in K", "methods_and_checks": ["Our own mean-field simulations of thermal ALD on one face of the film, every 25 °C from 50 to 650 °C, with rate constants from plane-wave DFT: rev-vdW-DF2's structures and vibrations, and each functional's single points. Doses are 10 Pa of the precursor for 2 s and 100 Pa of each co-reactant for 10 s. optB88-vdW is close kin to rev-vdW-DF2, and RPBE has no dispersion, which can give a molecule a false barrier to landing. The model has only the film's own surface and buries free carbon only where a quantity says so, so it can miss the decomposition that ends a real window. It assumes that by-products never return, so that an uphill cycle can run, that a dose of Si or B limits itself, and that just one layer of a compound film can react in a cycle, and mixes freely. It also assumes that H and a co-reactant's own species don't crowd the precursor's, though in DFT's layers they do. Many windows rest on that, so a note gives rev-vdW-DF2's value with shared crowding where it differs. Each cycle has its own list of steps, whose choice can change a carbon-bearing precursor's growth hundreds of times, and decide whether there is any. A full layer can jam, since a step's products need their whole size in it, which can give a false lack of growth. Growth can be very sensitive to those sizes: making one residue 7% smaller cut one cycle's a hundredfold, and giving fragments that differ only in H their own sizes, in place of one, moved some onsets by over 200 K, in several functionals alike. Growth counts as the film's where it's near its composition, the precursor doesn't go on depositing with its residues, and no one foreign solid stays favoured, with over one atom a nm² of its foreign elements on the face, through all the doses (in unlimited growth, the precursor's) of the last cycle, or of most of the last ones where they swing. One usually is after some dose, so a real film may be impure. Growth doesn't count as self-limited where a longer dose of the precursor, or of a co-reactant with Al or Zn, was found to raise the deposit steeply, to several layers. All four functionals put every checked deposition from a halide, a carbonyl or RuO4 too far uphill, by about half of its enthalpy's mean size, so a lack of growth, or etching, may be false even where they agree. This model missed our pass mark against published processes (70% of each outcome right, and temperatures within 50 K, better than guessing their median and 75% in order). So did an earlier version, whose cases guided its changes. It ran at its own doses, on flat faces, and is fitted to no case, but wasn't built blind to any. Growth counted, self-limited or not, at any temperature that the paper tried, unless one foreign solid stayed favoured. The figures are rev-vdW-DF2's. Its new cases are too few for a pass. Of 6 processes that grew the metal, it grew it in 3, but all of those are just old cases with one more dose. In 6 that grew an oxide or a nitride, it grew no metal, but nothing else either. For 7 precursors, its temperatures of decomposition were a mean 219 K from the published ones (42% of the absolute temperature; +162 K with its sign), or 120 K (23%; +40 K) if their carbon can become graphite, against 85 K for guessing their median. Many of the published ones are only upper bounds, and one is disputed. On the old cases, which are no test of the changes, it grew the metal in 19 of the 24 that did (RPBE in 4, and rev-vdW-DF2 in 2 if every adsorbate crowds every other), and wrongly in 3 of the 11 that didn't. It was off by 78 K (16%; +58 K) in 18 lowest reported temperatures of growth, against 47 K for guessing, and by 267 K (50%; +255 K) in 8 of decomposition, or 126 K (24%; +37 K) with graphite, against 86 K. Temperatures outside 50 to 650 °C count as those ends, and without graphite 9 of the 15 precursors didn't decompose below 650 °C. Most of the processes that grew the metal burn the ligands of Ru, Rh or Ir, and none confirms the model's growth from a chloride, or of a silicide or an aluminide. The model also missed our pass mark on published processes for Co, Cu, Ni, Pt, W and four nitrides, with no silicide or aluminide among them. They were listed beforehand, but the model was then changed after runs on closely related cycles, and a few weren't calculated. In rev-vdW-DF2 it grew the metal in 13 of 15 that did (7 if every adsorbate crowds every other, and 4 in RPBE), though two of those were only a Cu precursor's own decomposition. The count stayed at 13 until more of nitrogen's steps were added, which made it 14, but that came after these results had been seen, so the gain is no test. It grew the metal in just 2 of 12 more that had been set aside as poorer tests. It grew a conducting nitride in 2 of 10 that did, and only from 450 °C. Of 28 that gave an oxide, another nitride or nothing, it wrongly grew the conductor in 11 (4 with that crowding), and nothing in 14. With O₂ or O₃ as the only co-reactant, all 12 processes of Co, Cu, Ni and W really gave oxides, but it gave the metal in 7. It was off by a mean 122 K (23% of the absolute temperature; +89 K with its sign) in 11 lowest reported temperatures of growth, most of all on the nitrides, against 79 K for guessing their median. In 11 temperatures of decomposition, many only bounds and none on Cu or Ni, it was off by 264 K (51%; +264 K), or 135 K (26%; +84 K) with graphite, against 66 K. Those figures count as 650 °C the 2 that didn't grow below that, and the 7 that didn't decompose (1 with graphite)."], "members": [{"member": "CH3OH", "note": "None up to 923 K in rev-vdW-DF2, r²SCAN+rVV10, optB88-vdW and RPBE. The precursor's carbon has no sink in the model's main runs, so any that stays shuts the face, and limits the growth by assumption. A lack of deposition by the precursor alone, or a window's upper end, is therefore no sign that it's stable. In the other limit, if its carbon can also become graphite with no barrier, which may be too easy, the precursor alone first goes on depositing at 275 °C in rev-vdW-DF2. Only bare C atoms and chains become graphite, so any other fragments can jam the face, and delay that by over 100 K."}, {"member": "H2", "note": "None up to 923 K in rev-vdW-DF2, optB88-vdW and RPBE. The cycles already deposit from 523 K in optB88-vdW (solid C), and only the favouring of that solid keeps this from counting. How much of it would form wasn't calculated. The precursor's carbon has no sink in the model's main runs, so any that stays shuts the face, and limits the growth by assumption. A lack of deposition by the precursor alone, or a window's upper end, is therefore no sign that it's stable. In the other limit, if its carbon can also become graphite with no barrier, which may be too easy, the precursor alone first goes on depositing at 275 °C in rev-vdW-DF2. Only bare C atoms and chains become graphite, so any other fragments can jam the face, and delay that by over 100 K.", "r²SCAN+rVV10": 573.0}, {"member": "H2O", "note": "None up to 923 K in RPBE. With shared crowding, 848 K. At 325 °C rev-vdW-DF2 favours solid C after Rh(EtCp)(cod), by 0.80 eV an atom. The model keeps such atoms on top, for another dose to remove, so a real film may be less pure, or that solid. The precursor's carbon has no sink in the model's main runs, so any that stays shuts the face, and limits the growth by assumption. A lack of deposition by the precursor alone, or a window's upper end, is therefore no sign that it's stable. In the other limit, if its carbon can also become graphite with no barrier, which may be too easy, the precursor alone first goes on depositing at 275 °C in rev-vdW-DF2. Only bare C atoms and chains become graphite, so any other fragments can jam the face, and delay that by over 100 K. Near or below the simulated amounts of O*, DFT's layers rebuild the face or react, so their saturation is unsure, and a real face may go on reacting.", "rev-vdW-DF2": 523.0, "r²SCAN+rVV10": 548.0, "optB88-vdW": 498.0}, {"member": "HCOOH", "note": "None up to 923 K in RPBE. With shared crowding, 923 K. The cycles already deposit from 648 K in rev-vdW-DF2 (solid C), 648 K in r²SCAN+rVV10 (solid C) and 698 K in optB88-vdW (solid C), and only the favouring of that solid keeps this from counting. How much of it would form wasn't calculated. At 400 °C rev-vdW-DF2 favours solid C after Rh(EtCp)(cod), by 0.65 eV an atom. The model keeps such atoms on top, for another dose to remove, so a real film may be less pure, or that solid. The precursor's carbon has no sink in the model's main runs, so any that stays shuts the face, and limits the growth by assumption. A lack of deposition by the precursor alone, or a window's upper end, is therefore no sign that it's stable. In the other limit, if its carbon can also become graphite with no barrier, which may be too easy, the precursor alone first goes on depositing at 275 °C in rev-vdW-DF2. Only bare C atoms and chains become graphite, so any other fragments can jam the face, and delay that by over 100 K. At 375 to 400 °C in optB88-vdW the cycles don't settle, but swing, and their mean is given. Such swings need the model's uniform layer, and may not be real.", "rev-vdW-DF2": 673.0, "r²SCAN+rVV10": 723.0, "optB88-vdW": 723.0}, {"member": "N2H4", "note": "None up to 923 K in RPBE. With shared crowding, 773 K. The cycles already deposit from 673 K in rev-vdW-DF2 (solid C) and 673 K in optB88-vdW (solid C), and only the favouring of that solid keeps this from counting. How much of it would form wasn't calculated. The precursor's carbon has no sink in the model's main runs, so any that stays shuts the face, and limits the growth by assumption. A lack of deposition by the precursor alone, or a window's upper end, is therefore no sign that it's stable. In the other limit, if its carbon can also become graphite with no barrier, which may be too easy, the precursor alone first goes on depositing at 275 °C in rev-vdW-DF2. Only bare C atoms and chains become graphite, so any other fragments can jam the face, and delay that by over 100 K. At 375 to 425 °C in rev-vdW-DF2; 375 to 425 °C in optB88-vdW the cycles don't settle, but swing, and their mean is given. Such swings need the model's uniform layer, and may not be real.", "rev-vdW-DF2": 698.0, "r²SCAN+rVV10": 698.0, "optB88-vdW": 698.0}, {"member": "NH3", "note": "None up to 923 K in RPBE. With shared crowding, none. The cycles already deposit from 748 K in optB88-vdW (solid C), and only the favouring of that solid keeps this from counting. How much of it would form wasn't calculated. At 475 °C rev-vdW-DF2 favours solid C after Rh(EtCp)(cod), by 0.66 eV an atom. The model keeps such atoms on top, for another dose to remove, so a real film may be less pure, or that solid. The precursor's carbon has no sink in the model's main runs, so any that stays shuts the face, and limits the growth by assumption. A lack of deposition by the precursor alone, or a window's upper end, is therefore no sign that it's stable. In the other limit, if its carbon can also become graphite with no barrier, which may be too easy, the precursor alone first goes on depositing at 275 °C in rev-vdW-DF2. Only bare C atoms and chains become graphite, so any other fragments can jam the face, and delay that by over 100 K. At 500 °C in optB88-vdW the cycles don't settle, but swing, and their mean is given. Such swings need the model's uniform layer, and may not be real. Near or below the simulated amounts of N*, DFT's layers rebuild the face or react, so their saturation is unsure, and a real face may go on reacting.", "rev-vdW-DF2": 748.0, "r²SCAN+rVV10": 748.0, "optB88-vdW": 773.0}, {"member": "O2", "note": "None up to 923 K in RPBE. With shared crowding, 673 K. At 275 °C rev-vdW-DF2 favours solid C after Rh(EtCp)(cod), by 0.76 eV an atom; and RhO2 after O2, by 0.46 eV an atom. The model keeps such atoms on top, for another dose to remove, so a real film may be less pure, or that solid. The precursor's carbon has no sink in the model's main runs, so any that stays shuts the face, and limits the growth by assumption. A lack of deposition by the precursor alone, or a window's upper end, is therefore no sign that it's stable. In the other limit, if its carbon can also become graphite with no barrier, which may be too easy, the precursor alone first goes on depositing at 275 °C in rev-vdW-DF2. Only bare C atoms and chains become graphite, so any other fragments can jam the face, and delay that by over 100 K. RhO2 leaves as fast as its vapour pressure in the model allows at 350 to 425 °C in RPBE. That rate is an upper bound, and the pressure can be several powers of ten off, so any etching, onset or end of growth there is unsure. Up to 400 °C the film is etched as RhO2 in only some functionals (375 to 400 °C in RPBE), so that may be their error. At 375 °C that gas's vapour pressure is about 1e-17 Pa in rev-vdW-DF2, 1e-23 Pa in r²SCAN+rVV10, 1e-18 Pa in optB88-vdW and 1e-5 Pa in RPBE. Near or below the simulated amounts of O*, DFT's layers rebuild the face or react, so their saturation is unsure, and a real face may go on reacting.", "rev-vdW-DF2": 423.0, "r²SCAN+rVV10": 448.0, "optB88-vdW": 448.0}, {"member": "O2 and then H2", "note": "None up to 923 K in RPBE. With shared crowding, 523 K. At 275 °C rev-vdW-DF2 favours solid C after Rh(EtCp)(cod), by 0.72 eV an atom; and RhO2 after O2, by 0.46 eV an atom. The model keeps such atoms on top, for another dose to remove, so a real film may be less pure, or that solid. The precursor's carbon has no sink in the model's main runs, so any that stays shuts the face, and limits the growth by assumption. A lack of deposition by the precursor alone, or a window's upper end, is therefore no sign that it's stable. In the other limit, if its carbon can also become graphite with no barrier, which may be too easy, the precursor alone first goes on depositing at 275 °C in rev-vdW-DF2. Only bare C atoms and chains become graphite, so any other fragments can jam the face, and delay that by over 100 K. RhO2 leaves as fast as its vapour pressure in the model allows at 350 to 425 °C in RPBE. That rate is an upper bound, and the pressure can be several powers of ten off, so any etching, onset or end of growth there is unsure. Up to 400 °C the film is etched as RhO2 in only some functionals (375 to 400 °C in RPBE), so that may be their error. At 375 °C that gas's vapour pressure is about 1e-17 Pa in rev-vdW-DF2, 1e-23 Pa in r²SCAN+rVV10, 1e-18 Pa in optB88-vdW and 1e-5 Pa in RPBE. Near or below the simulated amounts of O*, DFT's layers rebuild the face or react, so their saturation is unsure, and a real face may go on reacting.", "rev-vdW-DF2": 423.0, "r²SCAN+rVV10": 448.0, "optB88-vdW": 423.0}, {"member": "O3", "note": "None up to 923 K in RPBE. With shared crowding, 673 K. At 275 °C rev-vdW-DF2 favours solid C after Rh(EtCp)(cod), by 0.76 eV an atom; and RhO2 after O3, by 0.46 eV an atom. The model keeps such atoms on top, for another dose to remove, so a real film may be less pure, or that solid. The precursor's carbon has no sink in the model's main runs, so any that stays shuts the face, and limits the growth by assumption. A lack of deposition by the precursor alone, or a window's upper end, is therefore no sign that it's stable. In the other limit, if its carbon can also become graphite with no barrier, which may be too easy, the precursor alone first goes on depositing at 275 °C in rev-vdW-DF2. Only bare C atoms and chains become graphite, so any other fragments can jam the face, and delay that by over 100 K. RhO2 leaves as fast as its vapour pressure in the model allows at 350 to 450 °C in RPBE. That rate is an upper bound, and the pressure can be several powers of ten off, so any etching, onset or end of growth there is unsure. Up to 400 °C the film is etched as RhO2 in only some functionals (375 to 400 °C in RPBE), so that may be their error. At 375 °C that gas's vapour pressure is about 1e-17 Pa in rev-vdW-DF2, 1e-23 Pa in r²SCAN+rVV10, 1e-18 Pa in optB88-vdW and 1e-5 Pa in RPBE. Near or below the simulated amounts of O*, DFT's layers rebuild the face or react, so their saturation is unsure, and a real face may go on reacting.", "rev-vdW-DF2": 423.0, "r²SCAN+rVV10": 448.0, "optB88-vdW": 448.0}, {"member": "O3 and then H2", "note": "None up to 923 K in RPBE. With shared crowding, 523 K. At 275 °C rev-vdW-DF2 favours solid C after Rh(EtCp)(cod), by 0.72 eV an atom; and RhO2 after O3, by 0.46 eV an atom. The model keeps such atoms on top, for another dose to remove, so a real film may be less pure, or that solid. The precursor's carbon has no sink in the model's main runs, so any that stays shuts the face, and limits the growth by assumption. A lack of deposition by the precursor alone, or a window's upper end, is therefore no sign that it's stable. In the other limit, if its carbon can also become graphite with no barrier, which may be too easy, the precursor alone first goes on depositing at 275 °C in rev-vdW-DF2. Only bare C atoms and chains become graphite, so any other fragments can jam the face, and delay that by over 100 K. RhO2 leaves as fast as its vapour pressure in the model allows at 350 to 450 °C in RPBE. That rate is an upper bound, and the pressure can be several powers of ten off, so any etching, onset or end of growth there is unsure. Up to 400 °C the film is etched as RhO2 in only some functionals (375 to 400 °C in RPBE), so that may be their error. At 375 °C that gas's vapour pressure is about 1e-17 Pa in rev-vdW-DF2, 1e-23 Pa in r²SCAN+rVV10, 1e-18 Pa in optB88-vdW and 1e-5 Pa in RPBE. Near or below the simulated amounts of O*, DFT's layers rebuild the face or react, so their saturation is unsure, and a real face may go on reacting.", "rev-vdW-DF2": 423.0, "r²SCAN+rVV10": 448.0, "optB88-vdW": 423.0}], "agreement": {"margin": 25.0, "all methods": {"on_each_member's_sign": {"agree": 8, "disagree": 0}, "on_each_pair's_order": {"agree": 20, "disagree": 0, "too_close_to_tell": 8}}, "rev-vdW-DF2 against r²SCAN+rVV10": {"on_each_member's_sign": {"agree": 8, "disagree": 0}, "on_each_pair's_order": {"agree": 20, "disagree": 0, "too_close_to_tell": 8}, "mean_difference": -21.9, "mean_absolute_difference_as_percent_of_the_mean_size": 3.9, "mean_absolute_difference_in_changes_between_members_as_percent_of_their_mean_size": 11.0}, "optB88-vdW against r²SCAN+rVV10": {"on_each_member's_sign": {"agree": 8, "disagree": 0}, "on_each_pair's_order": {"agree": 20, "disagree": 0, "too_close_to_tell": 8}, "mean_difference": -9.38, "mean_absolute_difference_as_percent_of_the_mean_size": 2.8, "mean_absolute_difference_in_changes_between_members_as_percent_of_their_mean_size": 16.8}}}, {"quantity": "the width of the film's window of self-limited growth up to 400 °C, in K (25 for each temperature in it)", "methods_and_checks": ["Our own mean-field simulations of thermal ALD on one face of the film, every 25 °C from 50 to 650 °C, with rate constants from plane-wave DFT: rev-vdW-DF2's structures and vibrations, and each functional's single points. Doses are 10 Pa of the precursor for 2 s and 100 Pa of each co-reactant for 10 s. optB88-vdW is close kin to rev-vdW-DF2, and RPBE has no dispersion, which can give a molecule a false barrier to landing. The model has only the film's own surface and buries free carbon only where a quantity says so, so it can miss the decomposition that ends a real window. It assumes that by-products never return, so that an uphill cycle can run, that a dose of Si or B limits itself, and that just one layer of a compound film can react in a cycle, and mixes freely. It also assumes that H and a co-reactant's own species don't crowd the precursor's, though in DFT's layers they do. Many windows rest on that, so a note gives rev-vdW-DF2's value with shared crowding where it differs. Each cycle has its own list of steps, whose choice can change a carbon-bearing precursor's growth hundreds of times, and decide whether there is any. A full layer can jam, since a step's products need their whole size in it, which can give a false lack of growth. Growth can be very sensitive to those sizes: making one residue 7% smaller cut one cycle's a hundredfold, and giving fragments that differ only in H their own sizes, in place of one, moved some onsets by over 200 K, in several functionals alike. Growth counts as the film's where it's near its composition, the precursor doesn't go on depositing with its residues, and no one foreign solid stays favoured, with over one atom a nm² of its foreign elements on the face, through all the doses (in unlimited growth, the precursor's) of the last cycle, or of most of the last ones where they swing. One usually is after some dose, so a real film may be impure. Growth doesn't count as self-limited where a longer dose of the precursor, or of a co-reactant with Al or Zn, was found to raise the deposit steeply, to several layers. All four functionals put every checked deposition from a halide, a carbonyl or RuO4 too far uphill, by about half of its enthalpy's mean size, so a lack of growth, or etching, may be false even where they agree. This model missed our pass mark against published processes (70% of each outcome right, and temperatures within 50 K, better than guessing their median and 75% in order). So did an earlier version, whose cases guided its changes. It ran at its own doses, on flat faces, and is fitted to no case, but wasn't built blind to any. Growth counted, self-limited or not, at any temperature that the paper tried, unless one foreign solid stayed favoured. The figures are rev-vdW-DF2's. Its new cases are too few for a pass. Of 6 processes that grew the metal, it grew it in 3, but all of those are just old cases with one more dose. In 6 that grew an oxide or a nitride, it grew no metal, but nothing else either. For 7 precursors, its temperatures of decomposition were a mean 219 K from the published ones (42% of the absolute temperature; +162 K with its sign), or 120 K (23%; +40 K) if their carbon can become graphite, against 85 K for guessing their median. Many of the published ones are only upper bounds, and one is disputed. On the old cases, which are no test of the changes, it grew the metal in 19 of the 24 that did (RPBE in 4, and rev-vdW-DF2 in 2 if every adsorbate crowds every other), and wrongly in 3 of the 11 that didn't. It was off by 78 K (16%; +58 K) in 18 lowest reported temperatures of growth, against 47 K for guessing, and by 267 K (50%; +255 K) in 8 of decomposition, or 126 K (24%; +37 K) with graphite, against 86 K. Temperatures outside 50 to 650 °C count as those ends, and without graphite 9 of the 15 precursors didn't decompose below 650 °C. Most of the processes that grew the metal burn the ligands of Ru, Rh or Ir, and none confirms the model's growth from a chloride, or of a silicide or an aluminide. The model also missed our pass mark on published processes for Co, Cu, Ni, Pt, W and four nitrides, with no silicide or aluminide among them. They were listed beforehand, but the model was then changed after runs on closely related cycles, and a few weren't calculated. In rev-vdW-DF2 it grew the metal in 13 of 15 that did (7 if every adsorbate crowds every other, and 4 in RPBE), though two of those were only a Cu precursor's own decomposition. The count stayed at 13 until more of nitrogen's steps were added, which made it 14, but that came after these results had been seen, so the gain is no test. It grew the metal in just 2 of 12 more that had been set aside as poorer tests. It grew a conducting nitride in 2 of 10 that did, and only from 450 °C. Of 28 that gave an oxide, another nitride or nothing, it wrongly grew the conductor in 11 (4 with that crowding), and nothing in 14. With O₂ or O₃ as the only co-reactant, all 12 processes of Co, Cu, Ni and W really gave oxides, but it gave the metal in 7. It was off by a mean 122 K (23% of the absolute temperature; +89 K with its sign) in 11 lowest reported temperatures of growth, most of all on the nitrides, against 79 K for guessing their median. In 11 temperatures of decomposition, many only bounds and none on Cu or Ni, it was off by 264 K (51%; +264 K), or 135 K (26%; +84 K) with graphite, against 66 K. Those figures count as 650 °C the 2 that didn't grow below that, and the 7 that didn't decompose (1 with graphite)."], "members": [{"member": "CH3OH", "note": "The precursor's carbon has no sink in the model's main runs, so any that stays shuts the face, and limits the growth by assumption. A lack of deposition by the precursor alone, or a window's upper end, is therefore no sign that it's stable. In the other limit, if its carbon can also become graphite with no barrier, which may be too easy, the precursor alone first goes on depositing at 275 °C in rev-vdW-DF2. Only bare C atoms and chains become graphite, so any other fragments can jam the face, and delay that by over 100 K.", "rev-vdW-DF2": 0.0, "r²SCAN+rVV10": 0.0, "optB88-vdW": 0.0, "RPBE": 0.0}, {"member": "H2", "note": "The precursor's carbon has no sink in the model's main runs, so any that stays shuts the face, and limits the growth by assumption. A lack of deposition by the precursor alone, or a window's upper end, is therefore no sign that it's stable. In the other limit, if its carbon can also become graphite with no barrier, which may be too easy, the precursor alone first goes on depositing at 275 °C in rev-vdW-DF2. Only bare C atoms and chains become graphite, so any other fragments can jam the face, and delay that by over 100 K.", "rev-vdW-DF2": 0.0, "r²SCAN+rVV10": 125.0, "optB88-vdW": 0.0, "RPBE": 0.0}, {"member": "H2O", "note": "With shared crowding, 0 K. The precursor's own deposition leaves 25 K of rev-vdW-DF2's window if its carbon can also become graphite with no barrier. At 325 °C rev-vdW-DF2 favours solid C after Rh(EtCp)(cod), by 0.80 eV an atom. The model keeps such atoms on top, for another dose to remove, so a real film may be less pure, or that solid. The precursor's carbon has no sink in the model's main runs, so any that stays shuts the face, and limits the growth by assumption. A lack of deposition by the precursor alone, or a window's upper end, is therefore no sign that it's stable. In the other limit, if its carbon can also become graphite with no barrier, which may be too easy, the precursor alone first goes on depositing at 275 °C in rev-vdW-DF2. Only bare C atoms and chains become graphite, so any other fragments can jam the face, and delay that by over 100 K. Near or below the simulated amounts of O*, DFT's layers rebuild the face or react, so their saturation is unsure, and a real face may go on reacting.", "rev-vdW-DF2": 175.0, "r²SCAN+rVV10": 150.0, "optB88-vdW": 200.0, "RPBE": 0.0}, {"member": "HCOOH", "note": "With shared crowding, 0 K. The precursor's own deposition leaves 0 K of rev-vdW-DF2's window if its carbon can also become graphite with no barrier. At 400 °C rev-vdW-DF2 favours solid C after Rh(EtCp)(cod), by 0.65 eV an atom. The model keeps such atoms on top, for another dose to remove, so a real film may be less pure, or that solid. The precursor's carbon has no sink in the model's main runs, so any that stays shuts the face, and limits the growth by assumption. A lack of deposition by the precursor alone, or a window's upper end, is therefore no sign that it's stable. In the other limit, if its carbon can also become graphite with no barrier, which may be too easy, the precursor alone first goes on depositing at 275 °C in rev-vdW-DF2. Only bare C atoms and chains become graphite, so any other fragments can jam the face, and delay that by over 100 K. At 375 to 400 °C in optB88-vdW the cycles don't settle, but swing, and their mean is given. Such swings need the model's uniform layer, and may not be real.", "rev-vdW-DF2": 25.0, "r²SCAN+rVV10": 0.0, "optB88-vdW": 0.0, "RPBE": 0.0}, {"member": "N2H4", "note": "The precursor's carbon has no sink in the model's main runs, so any that stays shuts the face, and limits the growth by assumption. A lack of deposition by the precursor alone, or a window's upper end, is therefore no sign that it's stable. In the other limit, if its carbon can also become graphite with no barrier, which may be too easy, the precursor alone first goes on depositing at 275 °C in rev-vdW-DF2. Only bare C atoms and chains become graphite, so any other fragments can jam the face, and delay that by over 100 K. At 375 to 425 °C in rev-vdW-DF2; 375 to 425 °C in optB88-vdW the cycles don't settle, but swing, and their mean is given. Such swings need the model's uniform layer, and may not be real.", "rev-vdW-DF2": 0.0, "r²SCAN+rVV10": 0.0, "optB88-vdW": 0.0, "RPBE": 0.0}, {"member": "NH3", "note": "The precursor's carbon has no sink in the model's main runs, so any that stays shuts the face, and limits the growth by assumption. A lack of deposition by the precursor alone, or a window's upper end, is therefore no sign that it's stable. In the other limit, if its carbon can also become graphite with no barrier, which may be too easy, the precursor alone first goes on depositing at 275 °C in rev-vdW-DF2. Only bare C atoms and chains become graphite, so any other fragments can jam the face, and delay that by over 100 K. At 500 °C in optB88-vdW the cycles don't settle, but swing, and their mean is given. Such swings need the model's uniform layer, and may not be real. Near or below the simulated amounts of N*, DFT's layers rebuild the face or react, so their saturation is unsure, and a real face may go on reacting.", "rev-vdW-DF2": 0.0, "r²SCAN+rVV10": 0.0, "optB88-vdW": 0.0, "RPBE": 0.0}, {"member": "O2", "note": "With shared crowding, 25 K. The precursor's own deposition leaves 125 K of rev-vdW-DF2's window if its carbon can also become graphite with no barrier. At 275 °C rev-vdW-DF2 favours solid C after Rh(EtCp)(cod), by 0.76 eV an atom; and RhO2 after O2, by 0.46 eV an atom. The model keeps such atoms on top, for another dose to remove, so a real film may be less pure, or that solid. The precursor's carbon has no sink in the model's main runs, so any that stays shuts the face, and limits the growth by assumption. A lack of deposition by the precursor alone, or a window's upper end, is therefore no sign that it's stable. In the other limit, if its carbon can also become graphite with no barrier, which may be too easy, the precursor alone first goes on depositing at 275 °C in rev-vdW-DF2. Only bare C atoms and chains become graphite, so any other fragments can jam the face, and delay that by over 100 K. RhO2 leaves as fast as its vapour pressure in the model allows at 350 to 425 °C in RPBE. That rate is an upper bound, and the pressure can be several powers of ten off, so any etching, onset or end of growth there is unsure. Up to 400 °C the film is etched as RhO2 in only some functionals (375 to 400 °C in RPBE), so that may be their error. At 375 °C that gas's vapour pressure is about 1e-17 Pa in rev-vdW-DF2, 1e-23 Pa in r²SCAN+rVV10, 1e-18 Pa in optB88-vdW and 1e-5 Pa in RPBE. Near or below the simulated amounts of O*, DFT's layers rebuild the face or react, so their saturation is unsure, and a real face may go on reacting.", "rev-vdW-DF2": 275.0, "r²SCAN+rVV10": 250.0, "optB88-vdW": 250.0, "RPBE": 0.0}, {"member": "O2 and then H2", "note": "With shared crowding, 150 K. The precursor's own deposition leaves 125 K of rev-vdW-DF2's window if its carbon can also become graphite with no barrier. At 275 °C rev-vdW-DF2 favours solid C after Rh(EtCp)(cod), by 0.72 eV an atom; and RhO2 after O2, by 0.46 eV an atom. The model keeps such atoms on top, for another dose to remove, so a real film may be less pure, or that solid. The precursor's carbon has no sink in the model's main runs, so any that stays shuts the face, and limits the growth by assumption. A lack of deposition by the precursor alone, or a window's upper end, is therefore no sign that it's stable. In the other limit, if its carbon can also become graphite with no barrier, which may be too easy, the precursor alone first goes on depositing at 275 °C in rev-vdW-DF2. Only bare C atoms and chains become graphite, so any other fragments can jam the face, and delay that by over 100 K. RhO2 leaves as fast as its vapour pressure in the model allows at 350 to 425 °C in RPBE. That rate is an upper bound, and the pressure can be several powers of ten off, so any etching, onset or end of growth there is unsure. Up to 400 °C the film is etched as RhO2 in only some functionals (375 to 400 °C in RPBE), so that may be their error. At 375 °C that gas's vapour pressure is about 1e-17 Pa in rev-vdW-DF2, 1e-23 Pa in r²SCAN+rVV10, 1e-18 Pa in optB88-vdW and 1e-5 Pa in RPBE. Near or below the simulated amounts of O*, DFT's layers rebuild the face or react, so their saturation is unsure, and a real face may go on reacting.", "rev-vdW-DF2": 275.0, "r²SCAN+rVV10": 250.0, "optB88-vdW": 275.0, "RPBE": 0.0}, {"member": "O3", "note": "With shared crowding, 25 K. The precursor's own deposition leaves 125 K of rev-vdW-DF2's window if its carbon can also become graphite with no barrier. At 275 °C rev-vdW-DF2 favours solid C after Rh(EtCp)(cod), by 0.76 eV an atom; and RhO2 after O3, by 0.46 eV an atom. The model keeps such atoms on top, for another dose to remove, so a real film may be less pure, or that solid. The precursor's carbon has no sink in the model's main runs, so any that stays shuts the face, and limits the growth by assumption. A lack of deposition by the precursor alone, or a window's upper end, is therefore no sign that it's stable. In the other limit, if its carbon can also become graphite with no barrier, which may be too easy, the precursor alone first goes on depositing at 275 °C in rev-vdW-DF2. Only bare C atoms and chains become graphite, so any other fragments can jam the face, and delay that by over 100 K. RhO2 leaves as fast as its vapour pressure in the model allows at 350 to 450 °C in RPBE. That rate is an upper bound, and the pressure can be several powers of ten off, so any etching, onset or end of growth there is unsure. Up to 400 °C the film is etched as RhO2 in only some functionals (375 to 400 °C in RPBE), so that may be their error. At 375 °C that gas's vapour pressure is about 1e-17 Pa in rev-vdW-DF2, 1e-23 Pa in r²SCAN+rVV10, 1e-18 Pa in optB88-vdW and 1e-5 Pa in RPBE. Near or below the simulated amounts of O*, DFT's layers rebuild the face or react, so their saturation is unsure, and a real face may go on reacting.", "rev-vdW-DF2": 275.0, "r²SCAN+rVV10": 250.0, "optB88-vdW": 250.0, "RPBE": 0.0}, {"member": "O3 and then H2", "note": "With shared crowding, 175 K. The precursor's own deposition leaves 125 K of rev-vdW-DF2's window if its carbon can also become graphite with no barrier. At 275 °C rev-vdW-DF2 favours solid C after Rh(EtCp)(cod), by 0.72 eV an atom; and RhO2 after O3, by 0.46 eV an atom. The model keeps such atoms on top, for another dose to remove, so a real film may be less pure, or that solid. The precursor's carbon has no sink in the model's main runs, so any that stays shuts the face, and limits the growth by assumption. A lack of deposition by the precursor alone, or a window's upper end, is therefore no sign that it's stable. In the other limit, if its carbon can also become graphite with no barrier, which may be too easy, the precursor alone first goes on depositing at 275 °C in rev-vdW-DF2. Only bare C atoms and chains become graphite, so any other fragments can jam the face, and delay that by over 100 K. RhO2 leaves as fast as its vapour pressure in the model allows at 350 to 450 °C in RPBE. That rate is an upper bound, and the pressure can be several powers of ten off, so any etching, onset or end of growth there is unsure. Up to 400 °C the film is etched as RhO2 in only some functionals (375 to 400 °C in RPBE), so that may be their error. At 375 °C that gas's vapour pressure is about 1e-17 Pa in rev-vdW-DF2, 1e-23 Pa in r²SCAN+rVV10, 1e-18 Pa in optB88-vdW and 1e-5 Pa in RPBE. Near or below the simulated amounts of O*, DFT's layers rebuild the face or react, so their saturation is unsure, and a real face may go on reacting.", "rev-vdW-DF2": 275.0, "r²SCAN+rVV10": 250.0, "optB88-vdW": 275.0, "RPBE": 0.0}], "agreement": {"margin": 25.0, "all methods but RPBE": {"on_each_member's_sign": {"agree": 5, "disagree": 0, "too_close_to_tell": 5}, "on_each_pair's_order": {"agree": 28, "disagree": 0, "too_close_to_tell": 17}}, "all methods": {"on_each_member's_sign": {"agree": 0, "disagree": 0, "too_close_to_tell": 10}, "on_each_pair's_order": {"agree": 0, "disagree": 0, "too_close_to_tell": 45}}, "r²SCAN+rVV10 against rev-vdW-DF2": {"on_each_member's_sign": {"agree": 5, "disagree": 0, "too_close_to_tell": 5}, "on_each_pair's_order": {"agree": 28, "disagree": 0, "too_close_to_tell": 17}, "mean_difference": -2.5, "mean_absolute_difference_as_percent_of_the_mean_size": 21.2, "mean_absolute_difference_in_changes_between_members_as_percent_of_their_mean_size": 25.6}, "optB88-vdW against rev-vdW-DF2": {"on_each_member's_sign": {"agree": 5, "disagree": 0, "too_close_to_tell": 5}, "on_each_pair's_order": {"agree": 29, "disagree": 0, "too_close_to_tell": 16}, "mean_difference": -5.0, "mean_absolute_difference_as_percent_of_the_mean_size": 7.7, "mean_absolute_difference_in_changes_between_members_as_percent_of_their_mean_size": 11.1}, "RPBE against rev-vdW-DF2": {"on_each_member's_sign": {"agree": 0, "disagree": 0, "too_close_to_tell": 10}, "on_each_pair's_order": {"agree": 0, "disagree": 0, "too_close_to_tell": 45}, "mean_difference": -130.0, "mean_absolute_difference_as_percent_of_the_mean_size": 100.0, "mean_absolute_difference_in_changes_between_members_as_percent_of_their_mean_size": 100.0}}}]}